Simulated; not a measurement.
{"conductor": "Cu (fcc)", "boundary": "Σ13 (510)[001] symmetric tilt boundary", "disorientation_deg": 22.6, "guest": "H", "series": ["The resistance that guests add to the Σ13 (510)[001] symmetric tilt boundary of Cu (fcc)", "The resistance that H adds to conductors' grain boundaries"], "method": "Landauer transmission at zero bias between two semi-infinite perfect crystals, from plane-wave PAW DFT in our DFT code, in r²SCAN, PBEsol and LAK (the meta-GGA of Lebeda, Aschebrock and Kümmel), all on one structure. The junction's potential comes from a slab of 139 atoms, with about 15 Å or more of each crystal, k-points that span 38 Å or more, a Gaussian smearing of 0.1 eV and no search for lower electronic states. Each crystal's potential comes from a bulk run of its own. The plane waves fade out smoothly around 510 eV in r²SCAN, 480 eV in PBEsol and 570 eV in LAK. The conductance per area, G, is averaged over the electrons' energies at 300 K, with the atoms at rest, and is summed over 994 inequivalent k-points in r²SCAN, which the program refined. With G₁ and G₂ the perfect crystals' ballistic conductances, the specific resistance is 1/G − (1/G₁ + 1/G₂)/2, a formula that takes the arriving electrons' directions to be randomised. 1 fΩ m² is 10⁻¹⁵ Ω m². Those sizes and methods are of the cell with 3.07 guests per nm². The clean boundary has the same cutoffs, in its own repeat.", "structure_found_by": "The clean boundary is flat, ordered and at 0 K. 1,031 trials on interatomic potentials, ranked by the learned potential PET-MAD, proposed its forms. r²SCAN relaxed the best in a periodic bicrystal, whose boundaries are about 12 Å apart, and this is the lowest that ended soundly, or the simplest that ties with it. It was then set between two perfect crystals at r²SCAN's lattice, which were held at the offset of that bicrystal's grains, and r²SCAN relaxed the 18 Å between them again, in a slab with about 7 Å or more of each. At 1.02 guests per nm², a learned potential proposed the guest's sites, r²SCAN relaxed 8 of them, and the lowest sound one was taken. Each denser cell starts from that site in a smaller repeat, with no new search, so it needn't be the lowest form at its coverage, and whether it would form wasn't calculated. Every cell was relaxed as a bicrystal with guests at one of its two boundaries, whose grains could part and slide, and then between perfect crystals as the clean one was. The guests are an ordered array, and not a random one. The dilute guest had no moment over 0.1 μB, so no cell has spin.", "tests": "On 15 ordered grain boundaries in 11 conductors, 25 Å of each crystal in the slab changed the resistance by at most 0.5%. Relaxing a region about 10 Å thicker around each of those boundaries changed its resistance by at most 2%. As a second code, SIESTA with TBtrans repeated 200 of our smaller ordered boundaries in PBEsol, on the same structures and by the same formula. Of those, 95 had a guest, and 183 were drawn at random. It gave no result on 2 more. Our DFT code's whole resistance differed from SIESTA's by a median 1.3%, and by at most 20%. In seven null tests, in which the guest was the host's own atom in a shaken supercell, the resistance came within 1.5% of the clean boundary's, and our margin for a real change is twice that. Without the refined run, what the guests add in the main method moved by a median 0.2% of the clean boundary's resistance, and by at most 3%, in 51 cells of 19 cases. A null test at copper's coherent twin was then 3.6% off, so without that run the margin is 7% at a boundary that reflects under a tenth.", "lab_check": "We found no usable measurement of what a known amount of an impurity adds to a boundary's resistance. On elemental metals' clean boundaries this method missed its lab check, as in earlier studies, since real polycrystals resisted up to several times as much.", "the_dilute_site": {"about": "In r²SCAN, PBEsol and RPBE, on r²SCAN's structures, scaled to each method's lattice, at a fixed length and at 0 K. A negative energy favours the boundary over the guest's lowest site in the bulk. In 20 tests, twice the area moved such an energy by about 0.04 eV on average (3 to 6% of the mean size), and by 0.2 eV at most. The lab check above isn't of these energies.", "sort": "an added atom", "distance_from_the_boundary's_plane_A": 0.01, "segregation_energy_eV": {"r²SCAN": -0.29, "PBEsol": -0.28, "RPBE": -0.23}}, "by_coverage": [{"guests_per_nm2": 1.02, "guests'_spacing_along_their_rows_and_between_those_A": [9.1, 10.8], "doubts": ["Some of these results are doubtful; see the notes after them."], "results": {"r²SCAN": {"specific_resistance_fOhm_m2": 0.137, "conductance_per_fOhm_m2": 0.9783, "perfect_crystal's_ballistic_conductance_per_fOhm_m2": 1.13, "percent_of_channels_reflected": 13.4, "program's_estimate_of_the_k_sum's_error_in_the_conductance_percent": 0.3}, "PBEsol": {"specific_resistance_fOhm_m2": 0.134, "conductance_per_fOhm_m2": 0.9837, "perfect_crystal's_ballistic_conductance_per_fOhm_m2": 1.13, "percent_of_channels_reflected": 13.2, "program's_estimate_of_the_k_sum's_error_in_the_conductance_percent": 0.3}, "LAK": {"specific_resistance_fOhm_m2": 0.141, "conductance_per_fOhm_m2": 0.9713, "perfect_crystal's_ballistic_conductance_per_fOhm_m2": 1.13, "percent_of_channels_reflected": 13.7, "program's_estimate_of_the_k_sum's_error_in_the_conductance_percent": 0.4}}, "clean_boundary's_specific_resistance_fOhm_m2": {"r²SCAN": 0.112, "PBEsol": 0.111, "LAK": 0.115}, "added_resistance_fOhm_m2": {"r²SCAN": 0.024, "PBEsol": 0.022, "LAK": 0.026}, "added_as_percent_of_the_clean": {"r²SCAN": 22, "PBEsol": 20, "LAK": 23}, "agreement": "All 3 methods with a value have it raise the resistance, by 20% to 23%.", "in_r²SCAN": {"guest's_neighbours_within_1.25_times_its_shortest_bonds_A": {"Cu": [1.76, 1.76, 1.89, 1.89, 2.11]}, "widening_over_the_clean_boundary_A": 0.02, "grains'_slide_from_the_start_A": 0.0, "largest_change_in_a_distance_under_3.5_A_from_the_start_A": 0.06, "guest's_Bader_charge_e": -0.29}, "notes_on_the_results": {"doubts": ["In r²SCAN and PBEsol and LAK this cell or the clean one lacks the second, refined self-consistent run, so their difference is less sure."]}}, {"guests_per_nm2": 3.07, "guests'_spacing_along_their_rows_and_between_those_A": [3.6, 9.1], "doubts": ["Some of these results are doubtful; see the notes after them."], "results": {"r²SCAN": {"specific_resistance_fOhm_m2": 0.192, "conductance_per_fOhm_m2": 0.9281, "perfect_crystal's_ballistic_conductance_per_fOhm_m2": 1.13, "percent_of_channels_reflected": 17.8, "program's_estimate_of_the_k_sum's_error_in_the_conductance_percent": 0.4}, "PBEsol": {"specific_resistance_fOhm_m2": 0.184, "conductance_per_fOhm_m2": 0.9377, "perfect_crystal's_ballistic_conductance_per_fOhm_m2": 1.13, "percent_of_channels_reflected": 17.2, "program's_estimate_of_the_k_sum's_error_in_the_conductance_percent": 0.4}, "LAK": {"specific_resistance_fOhm_m2": 0.202, "conductance_per_fOhm_m2": 0.9178, "perfect_crystal's_ballistic_conductance_per_fOhm_m2": 1.13, "percent_of_channels_reflected": 18.5, "program's_estimate_of_the_k_sum's_error_in_the_conductance_percent": 0.4}}, "clean_boundary's_specific_resistance_fOhm_m2": {"r²SCAN": 0.112, "PBEsol": 0.111, "LAK": 0.115}, "added_resistance_fOhm_m2": {"r²SCAN": 0.08, "PBEsol": 0.072, "LAK": 0.086}, "added_as_percent_of_the_clean": {"r²SCAN": 71, "PBEsol": 65, "LAK": 75}, "agreement": "All 3 methods with a value have it raise the resistance, by 65% to 75%.", "in_r²SCAN": {"guest's_neighbours_within_1.25_times_its_shortest_bonds_A": {"Cu": [1.73, 1.76, 1.84, 1.84]}, "widening_over_the_clean_boundary_A": 0.07, "grains'_slide_from_the_start_A": 0.01, "largest_change_in_a_distance_under_3.5_A_from_the_start_A": 0.2, "guest's_Bader_charge_e": -0.29}, "notes_on_the_results": {"doubts": ["In r²SCAN and PBEsol and LAK this cell or the clean one lacks the second, refined self-consistent run, so their difference is less sure."]}}], "the_boundary": {"about": "In r²SCAN, for the clean boundary in the periodic bicrystal. A bond joins atoms within 3.05 Å. An atom is disturbed if its neighbours lie, as a root mean square, over a tenth of the shortest bond from their places in either grain.", "lattice_constants_A": [3.576, 3.576, 3.576], "energy_J_m2": 0.942, "excess_volume_A3_per_A2": 0.22, "repeat's_area_A2": 32.6, "the_boundary's_plane_is": "a mirror", "disturbed_atoms_per_nm2": 30.7, "net_bonds_missing_per_nm2": 6.1, "shortest_distances_A": {"bicrystal": {"Cu–Cu": 2.31}, "bulk": {"Cu–Cu": 2.53}}}, "structure_at_3.07_guests_per_nm2": {"guest's_place_among_the_atoms_between_counted_from_0": 28, "repeat_in_the_plane_A": [[3.5757, 0.0, 0.0], [0.0, 9.1162, 0.0]], "lower_crystal": {"fills_the_heights_below_A": 2.93, "vectors_A": [[-3.5757, 0.0, 0.0], [0.0, -9.1162, 0.0], [1.7878, -1.7531, 0.3506]], "atoms_A": [["Cu", 2.684, 5.434, 5.91]]}, "atoms_between_A": [["Cu", 2.684, 1.228, 3.105], ["Cu", 0.896, 8.587, 3.46], ["Cu", 2.684, 6.834, 3.817], ["Cu", 0.896, 5.087, 4.159], ["Cu", 2.684, 3.337, 4.502], ["Cu", 0.896, 1.581, 4.854], ["Cu", 2.684, 8.94, 5.209], ["Cu", 0.896, 7.182, 5.575], ["Cu", 2.684, 5.427, 5.932], ["Cu", 0.896, 3.684, 6.26], ["Cu", 2.684, 1.942, 6.598], ["Cu", 0.896, 0.192, 6.955], ["Cu", 2.684, 7.542, 7.315], ["Cu", 0.896, 5.754, 7.687], ["Cu", 2.684, 4.002, 8.051], ["Cu", 0.896, 2.31, 8.37], ["Cu", 2.684, 0.588, 8.697], ["Cu", 0.896, 7.904, 9.023], ["Cu", 2.684, 6.064, 9.394], ["Cu", 0.896, 4.312, 9.868], ["Cu", 2.684, 2.709, 10.27], ["Cu", 0.896, 0.984, 10.419], ["Cu", 2.684, 8.209, 10.684], ["Cu", 0.896, 6.428, 11.018], ["Cu", 2.684, 4.766, 12.006], ["Cu", 2.684, 1.172, 12.21], ["Cu", 0.896, 2.95, 12.211], ["Cu", 0.896, 8.534, 12.215], ["H", 0.896, 5.15, 12.227], ["Cu", 0.896, 6.414, 13.401], ["Cu", 2.684, 8.213, 13.74], ["Cu", 0.896, 1.002, 13.997], ["Cu", 2.684, 2.736, 14.132], ["Cu", 0.896, 4.325, 14.571], ["Cu", 2.684, 6.079, 15.037], ["Cu", 0.896, 7.912, 15.391], ["Cu", 2.684, 0.6, 15.718], ["Cu", 0.896, 2.322, 16.046], ["Cu", 2.684, 4.011, 16.37], ["Cu", 0.896, 5.766, 16.735], ["Cu", 2.684, 7.558, 17.107], ["Cu", 0.896, 0.205, 17.46], ["Cu", 2.684, 1.953, 17.821], ["Cu", 0.896, 3.693, 18.161], ["Cu", 2.684, 5.437, 18.488], ["Cu", 0.896, 7.194, 18.843], ["Cu", 2.684, 8.952, 19.212], ["Cu", 0.896, 1.59, 19.565], ["Cu", 2.684, 3.347, 19.918], ["Cu", 0.896, 5.098, 20.26], ["Cu", 2.684, 6.844, 20.603], ["Cu", 0.896, 8.598, 20.959], ["Cu", 2.684, 1.238, 21.315]], "upper_crystal": {"fills_the_heights_above_A": 21.49, "vectors_A": [[3.5757, 0.0, 0.0], [0.0, 9.1162, 0.0], [-1.7878, 1.7531, 0.3506]], "atoms_A": [["Cu", 0.896, 3.691, 18.159]]}}, "run_times": ["r²SCAN relaxation between two leads, in our DFT code (92 atoms): 11 s on one H200.", "r²SCAN relaxation of a bicrystal and its third vector, in our DFT code (205 atoms): 301 s on 32 vCPUs (AMD EPYC).", "r²SCAN relaxation of a bicrystal and its third vector, in our DFT code (204 atoms): 14 s on one H100.", "r²SCAN relaxation between two leads, in our DFT code, 2 runs (93 to 277 atoms): 324 to 628 s each on 32 vCPUs (AMD EPYC, Intel Xeon).", "r²SCAN transmission in our DFT code (415 atoms): 1,023 s on one H100.", "PBEsol transmission in our DFT code (415 atoms): 1,990 s on one H100.", "LAK transmission in our DFT code, 2 runs (138 to 415 atoms): 120 to 1,149 s each on one H100.", "r²SCAN transmission in our DFT code, 2 runs (138 to 139 atoms): 2,119 to 5,577 s each on 32 vCPUs (AMD EPYC 9755, Intel Xeon).", "PBEsol transmission in our DFT code, 2 runs (138 to 139 atoms): 1,646 to 2,113 s each on 32 vCPUs (AMD EPYC, Intel Xeon).", "r²SCAN relaxation of a bicrystal and its third vector, in our DFT code, 2 runs (68 to 69 atoms): 55 to 352 s each on 16 vCPUs (Intel Xeon, Intel Xeon 6975P-C).", "LAK transmission in our DFT code (139 atoms): 4,874 s on 32 vCPUs (Intel Xeon)."]}